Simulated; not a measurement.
{"step": "NH3* → NH2* + H*", "covered_by": "I*, 7 in the cell, or 6.3 a nm²", "face": "Mo(321)", "about": "Part of a network of reactions for the thermal atomic layer deposition of Mo on itself. The slab was cut from the crystal at rev-vdW-DF2's lattice (a = 3.149 Å), and is 8.2 Å thick, with its lowest 45% of atoms held. It has narrow (110) terraces, between close-packed steps. In rev-vdW-DF2's tests of this slab with Cl, CO and an adatom, a finer k-mesh than the energies' moved an energy of adsorption by up to 0.02 eV (0.9%), a wider cell (where the site was the same) by 0.010 eV (0.5%), and more held layers by 0.007 eV (0.4%), where the percentages are of those energies' mean size.", "method": "Plane-wave PAW DFT in our DFT code. rev-vdW-DF2 made the structures and vibrations, from starts that learned potentials proposed, and r²SCAN+rVV10, optB88-vdW and RPBE are single points on those structures. optB88-vdW is close kin to rev-vdW-DF2, so their agreement shows little. RPBE has no dispersion, so it binds large fragments too weakly, to the slab and to each other. A star marks what is adsorbed. Energies are electronic, with no zero-point energy unless they say so. PET-MAD ran with D3 dispersion. The slab is Mo66, with its lowest 30 atoms held, in a cell of 1.11 nm² by 25 Å, with a dipole correction. Its k-mesh is 2×2 shifted for structures and 3×3 for energies, which are extrapolated from a Gaussian smearing of 0.2 eV. Each energy had a search for lower electronic states. rev-vdW-DF2's also tested for a magnet, and the other methods have spin only where it found one. In a bond or a structure the slab's atoms are marked (s) and the layer's (l), and z is from the slab's highest atom under the layer alone. Atoms count as bonded within 1.22 times the sum of their covalent radii plus 0.1 Å, and hollows of different stacking aren't told apart. Wavenumbers are with the slab held still, so by the reduced mass the stretch of a bond to one of its atoms is too low, by up to about half where that atom is much the lighter. The layer is held still too, so the stretch of a heavy atom's bond to one of its light atoms can be several times too low. The layer's copies are spectators, and whatever the equation names is added to them. Every structure has that same count, which stay whole on the slab but are arranged anew, and its energy is taken against the layer alone, as its own search arranged it, which needn't be the lowest way. What is added can squeeze the spectators into the rest of a small cell, which can cost more than on a wide face at this coverage. Only a metal atom that is added, bare or in a complex, may bond to spectators, and not if one of its ligands is their like. Any other bond to one counts as another species, and so as another step. Whether such a layer would form, or last at a process's temperature, isn't tested here. Each reactant and product is at its lowest found, in a cell of its own with the whole layer.", "the_layer_alone_in_rev-vdW-DF2": {"copies_by_their_bonds": {"I to 3 Mo": 3, "I to 2 Mo": 3, "I to 5 Mo": 1}}, "search": "The learned potential PET-MAD began 18 scans and 40 guesses with the bonds half made, tried tops in 112 further arrangements of the spectators, and refined the lowest. DFT tried 3 of its lowest paths, and a lower one may exist. Moves between sites, of the spectators too, are taken to be faster than the step.", "known_errors": ["Against 15 barriers of small molecules on Ru, Rh, Ir and NiAl, derived from measurements (three are those of functionals that match molecular beams, one of them RPBE), the mean absolute error was 0.41 eV (46% of the mean size) in rev-vdW-DF2, 0.50 (55%) in r²SCAN+rVV10, 0.35 (39%) in optB88-vdW and 0.16 (18%) in RPBE. On average rev-vdW-DF2 put the 7 from the gas 0.56 eV (77%) too low, the 5 splittings on the surface 0.29 eV (31%) too low and the 3 recombinations 0.28 eV (22%) too high. In rev-vdW-DF2, 29 differences between them of over 0.2 eV (0.87 on average) were 58% off, and 86% had the right sign. So rev-vdW-DF2 missed our pass mark (0.2 eV and 25%, with differences under 50% off and 85% right in sign). RPBE met it. Trends between faces are barely tested. No measured case had a halogen, a precursor or a large ligand, or was on Mo or a silicide.", "That check is of clean faces. Among spectators only two values were checked, water's binding among O on Ru and CO's barrier to burning among O on Rh (with 0.44 of a layer, against the measured 0.5), and the mean absolute error was 0.18 eV (20% of the mean size) in rev-vdW-DF2, 0.33 (37%) in r²SCAN+rVV10, 0.18 (21%) in optB88-vdW and 0.27 (30%) in RPBE. These are too few for a pass.", "A lower arrangement may exist. A fragment that is no step's reactant has seldom had such a start.", "Of 161 random states and tops on covered faces, a search twice as long from another seed found one lower by over 0.1 eV for 29 (18%), by 1.12 eV at most, and only a higher one for 25. It found one for 1 of the 2 that had none.", "In 14 random cases with no spin in the narrower cells, VASP's r²SCAN+rVV10 gave the saddles' heights over their two ends within 0.008 eV of this program's on average (1.0% of their mean size), and 0.04 eV at worst."], "outcome": "The top is a saddle that was converged on DFT's forces, with a negative curvature along its mode. DFT relaxations from its two sides gave the structures before and after it. Those could stop at 0.05 eV/Å, so either may be a shelf and no true minimum.", "top_above_the_reactants_eV": {"covered": {"rev-vdW-DF2": 1.04, "r²SCAN+rVV10": 1.11, "optB88-vdW": 1.21, "RPBE": 1.36, "range": "0.32 eV, 27% of their mean size (0.17 eV without RPBE)"}, "clean": {"rev-vdW-DF2": 0.65, "r²SCAN+rVV10": 0.62, "optB88-vdW": 0.68, "RPBE": 0.74}}, "top_above_the_free_molecule_eV": {"covered": {"rev-vdW-DF2": 0.04, "r²SCAN+rVV10": -0.04, "optB88-vdW": 0.17, "RPBE": 0.9, "range": "0.94 eV, 327% of their mean size (0.21 eV without RPBE)", "signs": "differ"}, "clean": {"rev-vdW-DF2": -0.54, "r²SCAN+rVV10": -0.67, "optB88-vdW": -0.51, "RPBE": -0.02}}, "top_above_the_products_eV": {"covered": {"rev-vdW-DF2": 1.74, "r²SCAN+rVV10": 1.92, "optB88-vdW": 1.85, "RPBE": 1.88, "range": "0.18 eV, 10% of their mean size (0.18 eV without RPBE)"}, "clean": {"rev-vdW-DF2": 1.95, "r²SCAN+rVV10": 2.09, "optB88-vdW": 1.99, "RPBE": 1.98}}, "reaction_energy_eV": {"covered": {"rev-vdW-DF2": -0.7, "r²SCAN+rVV10": -0.81, "optB88-vdW": -0.64, "RPBE": -0.52, "range": "0.29 eV, 43% of their mean size (0.17 eV without RPBE)", "signs": "agree"}, "clean": {"rev-vdW-DF2": -1.3, "r²SCAN+rVV10": -1.47, "optB88-vdW": -1.31, "RPBE": -1.24}}, "rise_of_the_top_from_the_clean_face_eV": {"rev-vdW-DF2": 0.58, "r²SCAN+rVV10": 0.63, "optB88-vdW": 0.68, "RPBE": 0.92, "range": "0.34 eV, 48% of their mean size (0.10 eV without RPBE)", "signs": "agree"}, "rates": {"about": "By transition-state theory, at kT/h over the highest in free energy of the top and the two sides, with no tunnelling, diffusion or count of equivalent paths. Where two fragments meet, a constant is per site, and is to be multiplied by both coverages. The adsorbate's atoms vibrate harmonically on a rigid slab, with imaginary modes and those under 50 cm⁻¹ raised to that, which understates the entropy of what is loosely bound. They leave out the layer's own vibrations and the entropy of its arrangements.", "°C": [200, 300, 400], "forward": {"rev-vdW-DF2_zero_point_change_to_the_top_eV": -0.18, "rev-vdW-DF2_prefactor_over_the_top_at_300_°C_per_s": "7.1e+11", "log10_rate_constant_per_s": {"rev-vdW-DF2": [2.7, 4.3, 5.4], "r²SCAN+rVV10": [1.9, 3.6, 4.9], "optB88-vdW": [0.9, 2.8, 4.2], "RPBE": [-0.7, 1.5, 3.0], "range": [3.4, 2.8, 2.4], "range_without_RPBE": [1.8, 1.5, 1.2]}}, "backward": {"rev-vdW-DF2_zero_point_change_to_the_top_eV": -0.07, "rev-vdW-DF2_prefactor_over_the_top_at_300_°C_per_s": "9.5e+12", "log10_rate_constant_per_s": {"rev-vdW-DF2": [-4.8, -1.7, 0.5], "r²SCAN+rVV10": [-6.8, -3.3, -0.8], "optB88-vdW": [-6.0, -2.7, -0.3], "RPBE": [-6.4, -2.9, -0.5], "range": [2.0, 1.6, 1.3], "range_without_RPBE": [2.0, 1.6, 1.3]}}, "from_the_gas": {"about": "Of an ideal gas that is trapped at every collision, and then either leaves or takes this step, on 15 sites a nm². It assumes a free way to where the path begins, which may be a ready hole in the layer, so the real chance may be orders of magnitude lower.", "collisions_per_site_and_s_at_10_Pa": [20000.0, 18000.0, 16000.0], "log10_chance_per_collision_if_the_way_in_is_free": {"rev-vdW-DF2": [-3.0, -3.1, -3.0], "r²SCAN+rVV10": [-2.2, -2.4, -2.5], "optB88-vdW": [-4.4, -4.2, -4.0], "RPBE": [-12.2, -10.6, -9.5], "range": [10.0, 8.2, 7.0], "range_without_RPBE": [2.2, 1.8, 1.5]}}}, "in_rev-vdW-DF2": {"apart": {"NH3*": "N to 1 Mo", "H*": "H to 2 Mo", "NH2*": "N to 2 Mo"}, "along_the_path": {"before": {"eV_against_the_top_on_the_structures_mesh": -0.7, "parting_N1–H3_Å": 1.03, "bonded": "N to 1 Mo"}, "top": {"eV_against_the_top_on_the_structures_mesh": 0.0, "parting_N1–H3_Å": 1.37, "bonded": "N to 2 Mo; H to 1 Mo"}, "after": {"eV_against_the_top_on_the_structures_mesh": -1.53, "parting_N1–H3_Å": 2.87, "bonded": "N to 2 Mo; H to 3 Mo"}}, "at_the_top": {"bonds_to_the_slab_Å": {"N1–Mo(s)": [2.24, 2.3], "H3–Mo(s)": [1.95]}, "own_bonds_Å": {"N1–H2": 1.03, "N1–H4": 1.03}, "bader_charge_e": -0.3, "bader_charges_e": {"N1": -1.13, "H2": 0.38, "H3": 0.07, "H4": 0.37}, "work_function_eV": {"the_layer_alone": 4.52, "with_it": 4.29}, "wavenumbers_cm-1": "1313i 211 278 423 569 607 800 1030 1306 1517 3219 3309", "to_the_nearest_spectators_Å": ["H4–I(l) 2.84", "H2–I(l) 2.86", "H2–I(l) 3.04"], "structure_Å": "N1 0.00 0.00 1.37; H2 0.96 0.38 1.43; H3 -0.25 1.04 0.52; H4 -0.38 -0.01 2.33; Mo(s) -1.85 0.05 0.01; Mo(s) 0.14 -1.73 -0.04; I(l) -3.19 0.40 2.43; I(l) 3.18 2.07 2.07; I(l) 3.36 -1.46 1.11"}}, "doubts": ["The barrier to getting through the layer from the gas has no estimate here, and may be what limits this step."], "run_times": ["a search for a fragment's layers with the learned potential PET-MAD (78 atoms): 1,413 s on 16 vCPUs (AMD EPYC).", "anneals by molecular dynamics, and relaxations with a learned potential, and not DFT (73 atoms): 92 s on one shared H100.", "relaxations with a learned potential, and not DFT (73 atoms): 1 s on one shared H100.", "rev-vdW-DF2 relaxation of a slab in our DFT code, 5 runs (73 atoms): 122 to 233 s each on 16 vCPUs (AMD EPYC).", "rev-vdW-DF2 single point on a slab in our DFT code, with a search for lower electronic states, 3 runs (73 to 77 atoms): 36 to 488 s each on 16 vCPUs (AMD EPYC, Intel Xeon).", "a search for a fragment's poses with the learned potential PET-MAD (70 atoms): 137 s on 16 vCPUs (AMD EPYC).", "a search for a step's saddles with the learned potential PET-MAD, 2 runs (70 to 77 atoms): 1,169 to 1,187 s each on 16 vCPUs (AMD EPYC).", "a search for a fragment's poses among spectators with the learned potential PET-MAD (77 atoms): 265 s on 16 vCPUs (Intel Xeon).", "rev-vdW-DF2 search for a saddle and its ends in our DFT code, with the learned potential PET-MAD choosing the steps (77 atoms): 1,220 s on 16 vCPUs (AMD EPYC).", "r²SCAN+rVV10 single point on a slab in our DFT code, with a search for lower electronic states, 2 runs (73 to 77 atoms): 151 to 234 s each on 16 vCPUs (AMD EPYC).", "optB88-vdW single point on a slab in our DFT code, with a search for lower electronic states, 2 runs (73 to 77 atoms): 82 to 87 s each on 16 vCPUs (AMD EPYC, Intel Xeon).", "RPBE single point on a slab in our DFT code, with a search for lower electronic states, 2 runs (73 to 77 atoms): 60 to 63 s each on 16 vCPUs (AMD EPYC).", "rev-vdW-DF2 force constants of an adsorbate by finite differences in our DFT code (77 atoms): 479 s on 16 vCPUs (Intel Xeon)."]}